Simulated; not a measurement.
{"formula": "Ag2SeS3", "space_group": "Cc", "property": "band gap", "method": {"name": "HSE06, without phonons or spin–orbit coupling, but for the values that name the coupling", "program": "dft", "known_error": "In our tests on 80 compounds of Cu or Ag, HSE06 missed the measured gap by 0.35 eV on average, and was usually too narrow."}, "structure": {"cell": {"a": 6.632, "b": 11.277, "c": 7.858, "beta": 113.17}, "sites": [["Ag", "4a", 0, 0.0313, 0], ["Ag", "4a", 0.0461, 0.3007, 0.5504], ["Se", "4a", 0.0262, 0.36, 0.0594], ["S", "4a", 0.3929, 0.3785, 0.1849], ["S", "4a", 0.4215, 0.0173, 0.1646], ["S", "4a", 0.4692, 0.2845, 0.7267]], "relaxed_in": "r²SCAN", "starting_structure": "a calculated one from the Alexandria database"}, "values": {"band_gap_eV": 2.28, "gap_type": "direct", "valence_top_at": "Γ", "conduction_bottom_at": "Γ", "least_direct_gap_eV": 2.28, "band_gap_with_spin_orbit_eV": 2.26}, "ground_state": {"method": "r²SCAN", "program": "dft", "energy_above_hull_meV_per_atom": 71, "band_gap_eV": 1.53, "magnetic_order": "none"}, "notes_on_the_results": {"notes": ["The gap with spin–orbit coupling is HSE06's, less the 0.02 eV that the coupling takes from the gap in r²SCAN on this structure."]}, "run_times": {"this_property": ["HSE06 single point with band energies (12 atoms, 36 k-points, bands at 7 k-points): 28 s on 16 vCPUs (AMD EPYC).", "r²SCAN+SOC single point with band energies (12 atoms, 36 k-points, with a search for the band edges over many further k-points): 48 s on 16 vCPUs (AMD EPYC).", "Together these used 20 vCPU-minutes.", "Of these, the runs added for a study of the band edges with spin–orbit coupling (methods run: r²SCAN+SOC) used 13 vCPU-minutes.", "A calculation may also rest on runs that weren't added for it."]}}